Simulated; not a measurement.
{"formula": "BaLaTcN4", "space_group": "P2_1/m", "property": "electric field gradients and quadrupole couplings", "method": {"name": "r²SCAN", "program": "dft", "known_error": "In our tests on 74 crystals, 83 quadrupole couplings of various elements lay typically 10% from the measured ones, and within 25% four times in five, though small ones can be far off."}, "notes": ["The gradients are for atoms at rest. Vzz is the tensor's principal value of largest size. A coupling is the size of eQVzz/h, for the isotope's tabulated quadrupole moment Q (Stone, IAEA, INDC(NDS)-0833, 2021). A site's number counts its element's sites in the structure's order.", "The remaining notes are on the crystal's structure and ground state.", "The gap in r²SCAN is typically 20 to 30% too narrow, by our tests."], "caution": "Some of these results are doubtful; see the notes after them.", "structure": {"cell": {"a": 6.176, "b": 5.883, "c": 7.469, "beta": 106.98}, "sites": [["Ba", "2e", 0.2155, 0.25, 0.4274], ["La", "2e", 0.28, 0.25, 0.9472], ["Tc", "2e", 0.7402, 0.25, 0.8202], ["N", "2e", 0.9195, 0.25, 0.0549], ["N", "2e", 0.9245, 0.25, 0.6717], ["N", "4f", 0.4469, 0.5076, 0.2158]], "relaxed_in": "r²SCAN", "starting_structure": "a calculated one from the Alexandria database"}, "values": {"sites": {"Ba": {"Vzz_1e21_V_per_m2": -6.95, "asymmetry": 0.35, "isotope": "137Ba", "quadrupole_coupling_size_MHz": 39.7, "highest_NQR_line_MHz": 20.2}, "La": {"Vzz_1e21_V_per_m2": 11.7, "asymmetry": 0.69, "isotope": "139La", "quadrupole_coupling_size_MHz": 58.1, "highest_NQR_line_MHz": 11.8}, "Tc": {"Vzz_1e21_V_per_m2": -5.46, "asymmetry": 0.02, "isotope": "99Tc", "quadrupole_coupling_size_MHz": 17.0, "highest_NQR_line_MHz": 2.84}, "N1": {"Vzz_1e21_V_per_m2": -1.19, "asymmetry": 0.7, "Vzz_axis": "towards a neighbouring Tc", "isotope": "14N", "quadrupole_coupling_size_MHz": 0.589, "highest_NQR_line_MHz": 0.545}, "N2": {"Vzz_1e21_V_per_m2": -0.56, "asymmetry": 0.85, "Vzz_axis": "towards a neighbouring Tc", "isotope": "14N", "quadrupole_coupling_size_MHz": 0.277, "highest_NQR_line_MHz": 0.267}, "N3": {"Vzz_1e21_V_per_m2": 0.9, "asymmetry": 0.74, "Vzz_axis": "at 65° to its shortest bond (to Tc)", "isotope": "14N", "quadrupole_coupling_size_MHz": 0.444, "highest_NQR_line_MHz": 0.414}}}, "ground_state": {"method": "r²SCAN", "program": "dft", "energy_above_hull_meV_per_atom": 0, "magnetic_order": "none"}, "notes_on_the_results": {"notes": ["By Löwdin's projections, N1's p orbital along the axis of Vzz holds 1.31 electrons, and the two across it 1.35 each on average; N2's p orbital along the axis of Vzz holds 1.32 electrons, and the two across it 1.37 each on average; N3's p orbital along the axis of Vzz holds 1.34 electrons, and the two across it 1.35 each on average. These counts move charge from anions to cations, so they compare only between sites with like neighbours, and to about 0.03 electron. In our tests an imbalance of under 0.2 electron followed the gradient poorly.", "Where the asymmetry is near 1, Vzz's sign and axis say little."]}, "run_times": {"this_property": ["r²SCAN single point with electric field gradients (14 atoms, 160 k-points): 14 s on 16 vCPUs (Intel Xeon).", "r²SCAN single point (14 atoms, 160 k-points): 10 s on 16 vCPUs (Intel Xeon).", "Together these used 6.4 vCPU-minutes."]}}